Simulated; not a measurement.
{"formula": "C7H9CuMo3N5O10", "space_group": "P2_1/m", "property": "electric field gradients and quadrupole couplings", "method": {"name": "r²SCAN+rVV10", "program": "dft", "known_error": "In our tests on 74 crystals, none a known magnet or with a U, 83 quadrupole couplings lay typically 10% from the measured ones, but small ones can be far off, and in four salts with nearly degenerate d orbitals Fe's Mössbauer splittings were mostly 1.6 to 3 times too large."}, "notes": ["The gradients are for atoms at rest. Vzz is the tensor's principal value of largest size. A coupling is the size of eQVzz/h, for the isotope's tabulated quadrupole moment Q (Stone, IAEA, INDC(NDS)-0833, 2021). A site's number counts its element's sites in the structure's order.", "The gradients are those of the magnetic state, whose order, uneven filling of the orbitals or slight distortion can give a site a gradient or an asymmetry that the structure's symmetry forbids. Where it makes a site's atoms differ, the largest is given. An NQR line leaves out the hyperfine field of that order, which would split it.", "Our tests had no ²H, and no ¹⁴N in a molecule. Where water or a CH₃, NH₃ or NH₄ group turns, a measured coupling is an average, and can be far smaller.", "The remaining notes are on the crystal's structure and ground state.", "r²SCAN binds monovalent Cu in oxides too weakly against divalent Cu and the metal, by about 0.1 eV for each Cu atom in our test against measurement. So it makes Cu₂O unstable against CuO and Cu, though the real one is stable.", "Without a U, the gap in r²SCAN+rVV10 of a compound with moments on an open d shell can be several times too narrow.", "r²SCAN+rVV10 can choose the wrong magnetic order, or give one to a crystal that really has none."], "caution": "Some of these results are doubtful; see the notes after them.", "structure": {"cell": {"a": 8.745, "b": 7.525, "c": 11.353, "beta": 90.74}, "sites": [["Cu", "2a", 0, 0, 0], ["Mo", "2e", 0.3284, 0.25, 0.8787], ["Mo", "4f", 0.3758, 0.0021, 0.1239], ["C", "2e", 0.0234, 0.25, 0.5038], ["C", "2e", 0.1846, 0.25, 0.4652], ["C", "2e", 0.5986, 0.25, 0.481], ["C", "2e", 0.7653, 0.25, 0.505], ["C", "2e", 0.8911, 0.25, 0.4318], ["C", "4f", 0.0913, 0.606, 0.7637], ["O", "2e", 0.1357, 0.25, 0.9191], ["O", "2e", 0.3279, 0.25, 0.7292], ["O", "2e", 0.3826, 0.25, 0.0827], ["O", "2e", 0.5799, 0.25, 0.8899], ["O", "4f", 0.1795, 0.5346, 0.0983], ["O", "4f", 0.3918, 0.0213, 0.2719], ["O", "4f", 0.3922, 0.0125, 0.9166], ["N", "2e", 0.8278, 0.25, 0.6138], ["N", "2e", 0.8934, 0.25, 0.3071], ["N", "2e", 0.9829, 0.25, 0.6164], ["N", "4f", 0.0701, 0.6595, 0.8721], ["H", "2e", 0.261, 0.25, 0.5415], ["H", "2e", 0.5357, 0.25, 0.5633], ["H", "2e", 0.77, 0.25, 0.6901], ["H", "4f", 0.0905, 0.0301, 0.7323], ["H", "4f", 0.2097, 0.1335, 0.4112], ["H", "4f", 0.4354, 0.6333, 0.5704]], "relaxed_in": "r²SCAN+rVV10", "starting_structure": "a measured one from the Crystallography Open Database"}, "values": {"sites": {"Cu": {"Vzz_1e21_V_per_m2": -13.3, "asymmetry": 0.06, "Vzz_axis": "at 88° to its shortest bond (to O)", "isotope": "63Cu", "quadrupole_coupling_size_MHz": 70.8, "highest_NQR_line_MHz": 35.4}, "Mo1": {"Vzz_1e21_V_per_m2": 6.38, "asymmetry": 0.04, "isotope": "95Mo", "quadrupole_coupling_size_MHz": 3.4, "highest_NQR_line_MHz": 1.02}, "Mo2": {"Vzz_1e21_V_per_m2": 6.78, "asymmetry": 0.98, "isotope": "95Mo", "quadrupole_coupling_size_MHz": 3.61, "highest_NQR_line_MHz": 0.957}, "C1": {"Vzz_1e21_V_per_m2": 2.06, "asymmetry": 0.75}, "C2": {"Vzz_1e21_V_per_m2": 1.13, "asymmetry": 0.6}, "C3": {"Vzz_1e21_V_per_m2": 1.43, "asymmetry": 0.19}, "C4": {"Vzz_1e21_V_per_m2": -2.36, "asymmetry": 0.47}, "C5": {"Vzz_1e21_V_per_m2": 3.51, "asymmetry": 0.12}, "C6": {"Vzz_1e21_V_per_m2": -2.77, "asymmetry": 0.2}, "O1": {"Vzz_1e21_V_per_m2": 4.41, "asymmetry": 0.48, "isotope": "17O", "quadrupole_coupling_size_MHz": 2.73, "highest_NQR_line_MHz": 0.785}, "O2": {"Vzz_1e21_V_per_m2": 2.64, "asymmetry": 0.56, "isotope": "17O", "quadrupole_coupling_size_MHz": 1.64, "highest_NQR_line_MHz": 0.466}, "O3": {"Vzz_1e21_V_per_m2": 4.82, "asymmetry": 0.29, "isotope": "17O", "quadrupole_coupling_size_MHz": 2.98, "highest_NQR_line_MHz": 0.88}, "O4": {"Vzz_1e21_V_per_m2": 5.78, "asymmetry": 0.32, "isotope": "17O", "quadrupole_coupling_size_MHz": 3.58, "highest_NQR_line_MHz": 1.05}, "O5": {"Vzz_1e21_V_per_m2": -4.72, "asymmetry": 0.94, "isotope": "17O", "quadrupole_coupling_size_MHz": 2.92, "highest_NQR_line_MHz": 0.781}, "O6": {"Vzz_1e21_V_per_m2": 4.07, "asymmetry": 0.26, "isotope": "17O", "quadrupole_coupling_size_MHz": 2.52, "highest_NQR_line_MHz": 0.747}, "O7": {"Vzz_1e21_V_per_m2": -3.99, "asymmetry": 0.74, "isotope": "17O", "quadrupole_coupling_size_MHz": 2.47, "highest_NQR_line_MHz": 0.683}, "N1": {"Vzz_1e21_V_per_m2": -6.82, "asymmetry": 0.56, "isotope": "14N", "quadrupole_coupling_size_MHz": 3.37, "highest_NQR_line_MHz": 3.0}, "N2": {"Vzz_1e21_V_per_m2": -4.69, "asymmetry": 0.02, "isotope": "14N", "quadrupole_coupling_size_MHz": 2.32, "highest_NQR_line_MHz": 1.75}, "N3": {"Vzz_1e21_V_per_m2": 8.23, "asymmetry": 0.9, "isotope": "14N", "quadrupole_coupling_size_MHz": 4.07, "highest_NQR_line_MHz": 3.96}, "N4": {"Vzz_1e21_V_per_m2": 6.68, "asymmetry": 0.69, "isotope": "14N", "quadrupole_coupling_size_MHz": 3.3, "highest_NQR_line_MHz": 3.05}, "H1": {"Vzz_1e21_V_per_m2": 2.75, "asymmetry": 0.03, "isotope": "2H", "quadrupole_coupling_size_MHz": 0.19, "highest_NQR_line_MHz": 0.144}, "H2": {"Vzz_1e21_V_per_m2": 2.74, "asymmetry": 0.06, "isotope": "2H", "quadrupole_coupling_size_MHz": 0.189, "highest_NQR_line_MHz": 0.145}, "H3": {"Vzz_1e21_V_per_m2": 3.67, "asymmetry": 0.16, "isotope": "2H", "quadrupole_coupling_size_MHz": 0.254, "highest_NQR_line_MHz": 0.2}, "H4": {"Vzz_1e21_V_per_m2": 2.57, "asymmetry": 0.1, "isotope": "2H", "quadrupole_coupling_size_MHz": 0.178, "highest_NQR_line_MHz": 0.138}, "H5": {"Vzz_1e21_V_per_m2": 2.75, "asymmetry": 0.03, "isotope": "2H", "quadrupole_coupling_size_MHz": 0.19, "highest_NQR_line_MHz": 0.144}, "H6": {"Vzz_1e21_V_per_m2": 2.73, "asymmetry": 0.04, "isotope": "2H", "quadrupole_coupling_size_MHz": 0.189, "highest_NQR_line_MHz": 0.143}}}, "ground_state": {"method": "r²SCAN+rVV10", "program": "dft", "energy_above_hull_meV_per_atom": 190, "magnetic_order": "antiferromagnetic"}, "notes_on_the_results": {"notes": ["Among the atoms of Cu, Vzz lies along 2 different directions.", "By Löwdin's projections, Cu's d orbitals hold 9.24 electrons, and dxy + dx²−y² − (dxz + dyz)/2 − dz² is −0.61, with z along the axis of Vzz. These counts move charge from anions to cations, so they compare only between sites with like neighbours, and to about 0.03 electron. A positive imbalance makes Vzz more positive, but uneven p orbitals, which aren't counted, often outweigh it.", "Where the asymmetry is near 1, Vzz's sign and axis say little."]}, "run_times": {"this_property": ["r²SCAN+rVV10 single point with electric field gradients (70 atoms, 60 k-points, spin-polarised): 2.7 min on 16 vCPUs (AMD EPYC).", "r²SCAN+rVV10 single point (70 atoms, 60 k-points, spin-polarised): 2.2 min on 16 vCPUs (AMD EPYC).", "Together these used 78 vCPU-minutes."]}}